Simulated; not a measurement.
{"material": "amorphous SiO₂/largely crystalline HfO₂ with an oxide layer of 75% Ti and 25% Hg", "family": "dipole layers between amorphous silica and largely crystalline hafnia", "design": {"dopant": "Ti", "codopant": "Hg", "share": 25}, "added_cations_1e14_per_cm2": {"Hg": 1.81, "Ti": 5.44}, "method": "Learned potentials made this structure. NEP89 quenched the two films, and PET-MAD relaxed them, and then, with every mass set to 25 u, melted the middle of the stack at 5000 K, held it at 3200 K for 4.5 ps, cooled it to 1400 K in 9 ps and then to 100 K, and relaxed it. r²SCAN at 500 eV (PAW, Γ point, dipole correction) then relaxed it for up to 12 steps, towards 0.12 eV/Å. Atoms tagged 0 stayed where the potentials put them, and those tagged 2 moved as one body. The undoped stacks' and crystalline oxides' values were calculated beforehand in the DFT code, with the same PAW files. A threshold shift is the vacuum step of a blank, which is the same stack with a layer of HfO₂, less this stack's.", "check_against_measurements": "This method missed its check: for six elements, differences between mean shifts were 0.32 V off, where 0.25 was allowed and predicting no change gives 0.44. That supports a large change's direction, and not its size. The other quantities are unchecked. No measured shift was compared for Hg. Measured with Ti alone, in other stacks: about +0.25 V for 1 nm of its oxide (Maeng et al., Applied Physics Letters 96, 082905, 2010).", "limits": "There is no silicon channel, gate metal or fixed charge, and the layer was put at the interface by hand. The potentials have no explicit long-range electrostatics. PET-MAD's energies favour large dipoles more than r²SCAN's do, so it probably exaggerates differences between layers. The slab's free faces can set its gap. The melt's height is fixed by an assumed volume for each oxide, which the added thickness mostly repeats.", "note": "This is one small glass. Its step scatters from glass to glass by 0.6 to 1.2 V, depending on the layer, so only the mean of many is a prediction. A state's shares are as the DFT code divides it among the atoms, and another division would give other shares.", "zero_of_the_shifts": "The blank only adds HfO₂ to HfO₂, which should shift nothing, yet its vacuum step lies 0.26 ± 0.05 V from that of the stack with no layer, for an unknown cause. So the zero of these shifts is unsure by about that much, and those from the blank were mostly more negative than the measured ones.", "threshold_shift_of_all_cells_V": {"mean": -0.39, "standard_error": 0.068, "cells": 112, "mean_from_the_stack_with_no_layer": -0.12}, "r2SCAN": {"vacuum_step_hafnia_less_silica_eV": -1.277, "slab_gap_eV": 2.192, "highest_filled_state_shares": {"Si": 0.0, "O": 0.91, "Hf": 0.04, "Ti": 0.01, "Hg": 0.04}, "lowest_empty_state_shares": {"Si": 0.05, "O": 0.46, "Hf": 0.0, "Ti": 0.01, "Hg": 0.49}, "threshold_shift_V": -1.125, "largest_force_left_eV_per_angstrom": 0.119, "dopants": {"Hg": {"effective_coordination_number": 2.99, "oxygen_bond_angstrom": 2.25, "share_of_its_oxygens_on_Si": 0.57, "share_of_its_oxygens_on_Hf": 0.43}, "Ti": {"effective_coordination_number": 4.6, "oxygen_bond_angstrom": 1.877, "share_of_its_oxygens_on_Si": 0.5, "share_of_its_oxygens_on_Hf": 0.54}}, "Si_O_Si_bridges": 40, "oxygens_on_one_Si": 16, "O_O_bonds": 0}, "structure_from_the_learned_potentials": {"cell_angstrom": [10.5, 10.5, 29.0], "elements": "Si O O O O O Si Si Si O O Si O O O O Si O Si O O Si Si O O O Si O O Si O O Si Si O Si O Si O O Si Si Si O O O O O Si O O O O O O O O O Si O O O Si O Si O Si O O O Si O Hf Hf Hf O O O O O O O O O O O O Hf Hf Hf O O Hf Hf Hf O Hf Hf O Hf Hf O O O O O Hf O O O Hf Hf O Hf O O O Hf O Hf O O O O O O O O Hf O O O O O O Hf Hf Hf O Hf O O O O O O Ti O Ti Hg O O O O O Ti Ti O Hg O Ti O Ti O O O", "tags": "1110001011101001010110000001010001111000110010010101001010110110100101012222112221122111111211222121212111221111211122122111122222122121222111221111111111111111111111", "positions_angstrom": [[9.005, 6.608, 11.139], [9.012, 5.457, 9.951], [4.793, 0.559, 10.279], [1.648, 9.165, 5.675], [3.771, 7.743, 5.297], [7.476, 1.032, 5.938], [2.483, 10.226, 13.427], [8.667, 5.42, 8.351], [4.975, 0.553, 14.554], [8.712, 2.61, 11.705], [3.783, 5.111, 11.487], [5.131, 8.196, 6.084], [6.244, 10.385, 15.261], [7.151, 5.95, 8.231], [3.136, 3.356, 7.24], [3.509, 10.192, 14.759], [9.757, 3.975, 6.329], [5.605, 8.787, 11.337], [4.71, 3.02, 7.212], [5.238, 6.768, 12.976], [2.175, 4.429, 9.327], [0.182, 9.459, 6.291], [2.316, 7.725, 5.993], [6.136, 0.165, 7.96], [9.752, 8.157, 5.954], [8.655, 4.036, 7.517], [6.038, 0.501, 6.401], [9.673, 8.016, 10.648], [9.465, 2.635, 5.524], [2.669, 5.577, 10.393], [4.958, 1.707, 6.274], [1.26, 6.576, 5.574], [10.224, 6.617, 6.139], [4.734, 10.105, 11.584], [0.818, 2.317, 17.787], [6.377, 7.72, 12.331], [8.333, 4.216, 13.918], [5.891, 5.716, 7.242], [1.317, 1.88, 8.542], [0.708, 3.971, 7.046], [5.846, 1.258, 9.215], [3.998, 5.722, 13.019], [0.189, 0.71, 8.701], [9.818, 6.382, 7.71], [7.136, 8.564, 13.482], [0.458, 9.828, 7.867], [9.933, 0.17, 5.575], [7.424, 6.87, 11.456], [9.016, 1.282, 6.292], [1.532, 3.917, 12.376], [6.062, 6.858, 6.068], [10.013, 0.669, 10.21], [9.345, 1.273, 7.912], [4.539, 5.926, 8.134], [3.282, 7.097, 9.924], [2.402, 7.455, 7.604], [8.194, 0.135, 12.132], [9.585, 5.311, 5.401], [0.055, 9.138, 14.904], [1.295, 6.115, 11.06], [4.741, 8.423, 7.655], [3.17, 9.603, 12.027], [8.566, 1.162, 10.942], [5.104, 2.772, 8.757], [8.712, 2.746, 13.326], [5.697, 9.625, 5.578], [1.774, 3.389, 8.111], [9.692, 6.124, 12.576], [5.662, 4.224, 6.643], [0.386, 4.792, 14.522], [3.788, 7.325, 8.41], [7.296, 1.398, 9.929], [4.42, 4.493, 23.263], [7.921, 9.745, 23.281], [6.17, 1.828, 22.166], [7.92, 0.713, 21.889], [2.72, 7.501, 20.002], [10.077, 5.833, 16.552], [6.172, 8.451, 23.65], [4.422, 3.24, 21.678], [7.924, 8.494, 21.696], [2.597, 4.91, 16.743], [4.842, 2.054, 15.054], [6.168, 5.64, 23.696], [6.167, 0.394, 23.702], [9.702, 9.875, 19.681], [2.883, 4.574, 19.449], [2.467, 6.245, 18.233], [4.613, 8.409, 19.46], [5.989, 0.724, 18.188], [7.821, 10.318, 17.966], [4.42, 0.712, 21.881], [6.452, 5.906, 18.096], [1.075, 3.188, 19.572], [4.42, 9.747, 23.278], [0.92, 0.714, 21.882], [0.92, 4.494, 23.268], [7.764, 3.212, 19.479], [4.423, 8.492, 21.695], [7.445, 3.535, 15.788], [7.919, 4.492, 23.267], [4.543, 9.77, 17.761], [2.67, 0.397, 23.699], [0.571, 4.888, 18.561], [4.25, 4.611, 14.16], [8.331, 4.965, 18.684], [2.672, 7.082, 22.175], [9.667, 3.201, 23.642], [7.612, 1.901, 14.214], [0.92, 9.732, 16.139], [4.346, 3.235, 19.545], [0.798, 8.756, 19.661], [9.673, 8.453, 23.652], [7.953, 8.844, 19.512], [8.024, 7.411, 17.987], [4.587, 6.734, 18.234], [7.921, 5.968, 21.883], [9.67, 1.831, 22.17], [6.29, 7.305, 19.964], [9.672, 7.084, 22.176], [2.672, 5.641, 23.696], [2.094, 9.856, 18.65], [10.163, 2.167, 13.784], [6.114, 9.817, 19.729], [2.685, 2.049, 20.094], [2.672, 3.201, 23.634], [0.916, 3.24, 21.684], [9.672, 0.396, 23.703], [2.67, 1.83, 22.165], [7.92, 3.241, 21.681], [9.631, 2.464, 19.981], [9.67, 5.641, 23.696], [0.922, 5.965, 21.882], [9.594, 7.289, 20.066], [0.921, 8.491, 21.694], [0.629, 4.008, 16.516], [0.92, 9.748, 23.277], [6.171, 7.083, 22.175], [6.169, 3.199, 23.635], [4.009, 3.671, 15.898], [6.133, 1.926, 19.984], [5.223, 0.412, 12.921], [4.422, 5.966, 21.878], [2.67, 8.453, 23.648], [7.725, 5.616, 15.832], [7.243, 2.403, 17.662], [2.696, 9.53, 16.96], [10.003, 7.632, 14.774], [7.669, 10.287, 13.91], [9.663, 0.894, 17.611], [4.462, 2.271, 17.803], [9.282, 3.252, 16.317], [2.236, 1.248, 13.054], [5.708, 4.501, 16.703], [2.059, 2.88, 15.363], [9.248, 5.912, 14.835], [9.602, 6.343, 18.304], [2.568, 6.46, 13.381], [1.103, 8.492, 11.172], [9.228, 10.075, 14.776], [1.35, 2.707, 13.684], [2.808, 7.841, 16.86], [1.024, 5.578, 12.875], [0.723, 7.4, 18.205], [6.008, 4.482, 19.469], [1.136, 9.35, 13.621]]}, "structure_after_r2SCAN": {"cell_angstrom": [10.5, 10.5, 29.0], "elements": "Si O O O O O Si Si Si O O Si O O O O Si O Si O O Si Si O O O Si O O Si O O Si Si O Si O Si O O Si Si Si O O O O O Si O O O O O O O O O Si O O O Si O Si O Si O O O Si O Hf Hf Hf O O O O O O O O O O O O Hf Hf Hf O O Hf Hf Hf O Hf Hf O Hf Hf O O O O O Hf O O O Hf Hf O Hf O O O Hf O Hf O O O O O O O O Hf O O O O O O Hf Hf Hf O Hf O O O O O O Ti O Ti Hg O O O O O Ti Ti O Hg O Ti O Ti O O O", "tags": "1110001011101001010110000001010001111000110010010101001010110110100101012222112221122111111211222121212111221111211122122111122222122121222111221111111111111111111111", "positions_angstrom": [[8.872, 6.495, 11.106], [8.997, 5.353, 9.933], [4.748, 0.485, 10.196], [1.648, 9.165, 5.675], [3.771, 7.743, 5.297], [7.476, 1.032, 5.938], [2.423, 10.071, 13.208], [8.667, 5.42, 8.351], [4.906, 0.378, 14.387], [8.706, 2.524, 11.574], [3.761, 5.083, 11.402], [5.131, 8.196, 6.084], [6.169, 10.285, 15.18], [7.151, 5.95, 8.231], [3.136, 3.356, 7.24], [3.442, 10.027, 14.541], [9.757, 3.975, 6.329], [5.59, 8.642, 11.167], [4.71, 3.02, 7.212], [5.106, 6.75, 12.956], [2.151, 4.444, 9.296], [0.182, 9.459, 6.291], [2.316, 7.725, 5.993], [6.136, 0.165, 7.96], [9.752, 8.157, 5.954], [8.655, 4.036, 7.517], [6.038, 0.501, 6.401], [9.419, 7.944, 10.61], [9.465, 2.635, 5.524], [2.639, 5.59, 10.351], [4.958, 1.707, 6.274], [1.26, 6.576, 5.574], [10.224, 6.617, 6.139], [4.71, 9.955, 11.441], [0.775, 2.082, 17.509], [6.281, 7.597, 12.244], [8.275, 4.078, 13.747], [5.891, 5.716, 7.242], [1.317, 1.88, 8.542], [0.708, 3.971, 7.046], [5.814, 1.24, 9.198], [3.943, 5.621, 12.96], [0.189, 0.71, 8.701], [9.818, 6.382, 7.71], [7.077, 8.447, 13.364], [0.458, 9.828, 7.867], [9.933, 0.17, 5.575], [7.282, 6.631, 11.436], [9.016, 1.282, 6.292], [1.484, 3.819, 12.158], [6.062, 6.858, 6.068], [10.01, 0.58, 10.186], [9.345, 1.273, 7.912], [4.539, 5.926, 8.134], [3.259, 7.111, 9.911], [2.402, 7.455, 7.604], [8.173, 0.027, 12.041], [9.585, 5.311, 5.401], [0.006, 8.986, 14.7], [1.251, 6.129, 10.988], [4.741, 8.423, 7.655], [3.16, 9.456, 11.849], [8.54, 1.063, 10.868], [5.104, 2.772, 8.757], [8.68, 2.611, 13.188], [5.697, 9.625, 5.578], [1.774, 3.389, 8.111], [9.612, 6.0, 12.49], [5.662, 4.224, 6.643], [0.305, 4.586, 14.313], [3.788, 7.325, 8.41], [7.262, 1.334, 9.897], [4.372, 4.277, 22.977], [7.872, 9.53, 22.996], [6.122, 1.613, 21.881], [7.872, 0.498, 21.603], [2.668, 7.269, 19.733], [10.031, 5.635, 16.314], [6.124, 8.235, 23.365], [4.373, 3.024, 21.393], [7.876, 8.279, 21.41], [2.516, 4.718, 16.472], [4.746, 1.902, 14.774], [6.12, 5.424, 23.41], [6.119, 0.178, 23.417], [9.666, 9.644, 19.388], [2.842, 4.346, 19.145], [2.427, 6.041, 17.956], [4.544, 8.212, 19.176], [5.953, 0.492, 17.874], [7.792, 10.109, 17.694], [4.372, 0.497, 21.595], [6.401, 5.72, 17.848], [1.029, 2.955, 19.293], [4.371, 9.531, 22.992], [0.872, 0.498, 21.596], [0.872, 4.278, 22.983], [7.702, 3.002, 19.205], [4.374, 8.276, 21.409], [7.356, 3.365, 15.587], [7.87, 4.277, 22.981], [4.493, 9.552, 17.48], [2.622, 0.181, 23.413], [0.506, 4.659, 18.31], [4.263, 4.446, 13.997], [8.27, 4.745, 18.405], [2.624, 6.867, 21.89], [9.618, 2.985, 23.356], [7.56, 1.764, 14.051], [0.893, 9.578, 15.914], [4.299, 3.014, 19.268], [0.764, 8.536, 19.382], [9.625, 8.237, 23.366], [7.902, 8.634, 19.242], [7.99, 7.211, 17.736], [4.525, 6.543, 17.96], [7.872, 5.752, 21.597], [9.621, 1.616, 21.885], [6.237, 7.1, 19.683], [9.623, 6.868, 21.891], [2.624, 5.426, 23.41], [2.11, 9.621, 18.43], [10.12, 1.996, 13.626], [6.064, 9.599, 19.428], [2.642, 1.828, 19.81], [2.623, 2.985, 23.348], [0.867, 3.025, 21.399], [9.623, 0.18, 23.417], [2.622, 1.614, 21.879], [7.871, 3.025, 21.396], [9.576, 2.242, 19.698], [9.622, 5.425, 23.411], [0.874, 5.75, 21.597], [9.555, 7.063, 19.797], [0.872, 8.276, 21.409], [0.557, 3.794, 16.272], [0.872, 9.532, 22.992], [6.123, 6.868, 21.889], [6.121, 2.983, 23.35], [3.943, 3.463, 15.711], [6.078, 1.7, 19.688], [5.26, 0.199, 12.786], [4.373, 5.75, 21.592], [2.622, 8.238, 23.363], [7.635, 5.475, 15.644], [7.18, 2.189, 17.391], [2.66, 9.331, 16.708], [9.96, 7.485, 14.598], [7.607, 10.161, 13.792], [9.607, 0.698, 17.342], [4.392, 2.077, 17.501], [9.198, 3.099, 16.11], [2.185, 1.089, 12.803], [5.643, 4.31, 16.49], [2.0, 2.683, 15.111], [9.158, 5.758, 14.661], [9.553, 6.128, 18.068], [2.487, 6.27, 13.362], [0.901, 8.411, 10.97], [9.176, 9.932, 14.629], [1.302, 2.554, 13.437], [2.752, 7.646, 16.574], [0.956, 5.442, 12.762], [0.676, 7.178, 17.931], [5.957, 4.269, 19.205], [1.059, 9.214, 13.391]]}, "run_times": ["melt and quench of 2 cells with the learned potential PET-MAD, 64 runs (166 atoms): 3,304 to 5,383 s each on 4 vCPUs (AMD EPYC, Intel Xeon).", "r²SCAN relaxation, 123 runs (166 atoms): 114 to 1,283 s each on 16 vCPUs (AMD EPYC, Intel Xeon).", "HSE06 single point, 4 runs (166 atoms): 434 to 530 s each on 16 vCPUs (AMD EPYC)."]}